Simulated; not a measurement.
{"formula": "Ta2Ru5Rh", "space_group": "Pbam", "property": "optical response and colour of a metal", "method": {"name": "r²SCAN", "program": "dft", "known_error": "In our tests on 21 metals, its reflectance near 633 nm missed the measured one by 4 percentage points in the median, but by 19 to 28 in copper, TiN and AuAl₂, and in an earlier test by 38 in VN."}, "notes": ["The spectrum is that of independent particles, without local fields or spin–orbit coupling. The free electrons' damping isn't calculated, but taken as 0.1 eV. The transitions between bands are smeared by 0.1 eV, and their lifetimes, which would smooth peaks and dips, are left out.", "A reflectance is a flat surface's at normal incidence, and the colour is that of its mirror reflection in daylight. They and ε are means over polarisations. The film is free-standing and has that mean ε, and the sunlight is AM1.5G. The sphere is far smaller than the wavelength, and a value for a range is a mean over photon energy. The dip is the lowest clear local minimum from 390 to 750 nm, and its place is only rough.", "The lowest plasmon is taken as the first energy at which ε₁ rises through zero with an ε₂ under 2, or under 5 if that zero is sharp. The strongest peak of energy loss can lie far higher. Over 8 eV ε₁ often grazes zero, so the plasmon can be many eV wide, and another zero could have counted. Its energy hasn't been tested against measurement."], "values": {"unscreened_plasma_energy_of_free_electrons_eV": 6.1, "least_unscreened_plasma_energy_over_polarisations_eV": 5.82, "polarisation_of_plasmon_and_onset": "along c", "lowest_plasmon_eV": 10.4, "interband_onset_eV": null, "reflectance_percent": {"450 nm": 64, "550 nm": 52, "633 nm": 57, "650 nm": 58}, "permittivity_at_633_nm": {"ε1": -1.6, "ε2": 23}, "dip_in_reflectance": {"wavelength_nm": 540, "reflectance_percent": 52}, "interband_ε2": {"0.5 eV": 103, "0.75 eV": 60, "1 eV": 51, "1.25 eV": 36, "1.5 eV": 23, "2 eV": 22, "3 eV": 32, "5 eV": 14}, "plasmonic_quality_−ε1/ε2_at_633_nm": 0.07, "colour_CIELAB": {"L*": 79, "a*": 5, "b*": -8, "C*": 10}, "sunlight_absorbed_by_an_opaque_piece_percent": 31, "daylight_through_a_10_nm_film_percent": 18, "width_of_hyperbolic_range_eV": 0.0, "absorption_of_a_small_sphere_in_water_um2_per_um3": {"400 to 700 nm": 8.4, "700 to 1350 nm": 3.7}, "mean_interband_ε2_from_800_to_2500_nm": 50}, "structure": {"cell": {"a": 5.473, "b": 10.948, "c": 3.869}, "sites": [["Ta", "4g", 0.2487, 0.374, 0], ["Ru", "2b", 0, 0, 0.5], ["Ru", "4g", 0.2468, 0.1254, 0], ["Ru", "4h", 0.004, 0.7493, 0.5], ["Rh", "2d", 0, 0.5, 0.5]], "relaxed_in": "r²SCAN", "starting_structure": "a calculated one from the Alexandria database"}, "ground_state": {"method": "r²SCAN", "program": "dft", "energy_above_hull_meV_per_atom": 54, "magnetic_order": "none"}, "notes_on_the_results": {"notes": ["The free electrons' plasma energy is 6.10 eV (5.8 along a, 5.8 along b and 6.6 along c). The plasmon is given for light polarised along c, where the crystal conducts best. That polarisation's ε₁ first rises through zero at 2.00 eV, but with an ε₂ of 22 that is too damped to count as a plasmon. The lowest zero that is sharp, or has little loss, is the plasmon at 10.40 eV.", "Up to 8 eV, the mean ε₂ of the transitions between bands has a local peak of 39 at 2.8 eV. For light polarised along c, the ε₂ of the transitions between bands is already over 1 at 0.3 eV, the lowest energy that is looked at, so no onset is given. A clear window, in which it stays under 1 just above the plasmon, is looked for only where the plasmon lies under 5 eV.", "Between 0.5 and 5 eV, a small sphere of it in water absorbs with its most prominent peak at 2.12 eV, where its cross-section for each volume is 9.5 μm² per μm³ and ε is 2.4 + 22i for the polarisation that absorbs most. By 5 eV that cross-section has risen further, to 32. The sphere's plasmon needs ε₁ near −3.5 and a small ε₂.", "From 2.73 eV to 2.81 eV, ε₁ is negative for one polarisation and positive for another. But to count as hyperbolic it has to be larger in size than ε₂ in both, and no such range is 0.05 eV wide. Within that stretch it comes nearest at 2.77 eV, where ε is −1.9 + 39i along a, −2.4 + 39i along b and 1.9 + 38i along c."]}, "run_times": {"this_property": ["r²SCAN single point with independent-particle optics (16 atoms, 252 k-points, 126-point k-mesh for the optics, 280 bands, k·p interpolation between the k-points): 7.2 min on 4 vCPUs (Intel Xeon)."]}}